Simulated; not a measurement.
{"formula": "SnTaV2O8", "space_group": "Cmmm", "property": "Mössbauer parameters", "of": {"nucleus": "119Sn"}, "method": {"name": "r²SCAN", "program": "dft", "known_error": "In our tests its isomer shifts missed 27 measured ones by 0.12 mm/s on average, and its splittings were typically a quarter off, and too large for tin(II)."}, "notes": ["The parameters are for atoms at rest. Velocities are for the γ ray of 23.87 keV. They are calculated without the U, on the structure and in the magnetic order that r²SCAN+U gave. The splitting has the sign of eQVzz, for the excited level's tabulated quadrupole moment Q of −132 mb (Stone, IAEA, INDC(NDS)-0833, 2021).", "The hyperfine field rests on the calculated magnetic order, leaves out its orbital and dipolar parts, and isn't given as a value. At Sb in Pd₂MnSb it was 15% too large (Phys. Rev. C 13, OSTI 7362589).", "The isomer shift is against CaSnO₃ or SnO₂, from the density at the nucleus by a straight line that is fitted to the measured shifts of 27 sites. How well it ranks similar crystals hasn't been tested.", "Spin–orbit coupling is left out, which can move the gradients at and beside Sn and Ta. In our tests it moved some heavy elements' by next to nothing, and Bi's in Bi₂Se₃ by over half.", "The gradients are those of the magnetic state, whose order, uneven filling of the orbitals or slight distortion can give a site a gradient or an asymmetry that the structure's symmetry forbids.", "The remaining notes are on the crystal's structure and ground state.", "r²SCAN+U can choose the wrong magnetic order, or give one to a crystal that really has none."], "caution": "The crystal's structure or ground state is in some doubt; see the notes after the results.", "structure": {"cell": {"a": 6.481, "b": 6.553, "c": 6.221}, "sites": [["Sn", "2a", 0, 0, 0], ["Ta", "2d", 0, 0, 0.5], ["V", "4l", 0, 0.5, 0.2495], ["O", "4g", 0.3128, 0, 0], ["O", "4h", 0.3048, 0, 0.5], ["O", "8n", 0, 0.2011, 0.2598]], "relaxed_in": "r²SCAN+U (U = 1 eV on V)", "starting_structure": "a calculated one from the Alexandria database"}, "values": {"sites": {"Sn": {"isomer_shift_mm_per_s": 0.16, "quadrupole_splitting_mm_per_s": 0.85, "Vzz_1e21_V_per_m2": -9.38, "asymmetry": 0.79, "Vzz_axis": "along a (towards a neighbouring O)", "contact_hyperfine_field_T": null}}}, "ground_state": {"method": "r²SCAN+U", "program": "dft", "energy_above_hull_meV_per_atom": 49, "magnetic_order": "ferromagnetic"}, "notes_on_the_results": {"notes": ["At Sn the calculation gives a contact hyperfine field of +38.6 T, counted as positive along the crystal's net spin moment.", "By Löwdin's projections, Sn's valence shell holds 0.82 s and 1.45 p electrons, of which the p orbital along the axis of Vzz holds 0.50 electrons, and the two across it 0.48 each on average. These counts move charge from anions to cations, so they compare only between sites with like neighbours, and to about 0.03 electron. In our tests an imbalance of under 0.2 electron followed the gradient poorly. In a few test crystals an s electron was worth about +3.6 mm/s of shift, and a p electron −0.4.", "The remaining notes are on the crystal's structure and ground state.", "The electrons with a U may settle in several states, and this is the lowest that a search found in this cell.", "The crystal comes out as a metal with its U, which suits insulators: a U favours moments, and an order of charges or orbitals that would open a gap can be missed."]}, "run_times": {"this_property": ["r²SCAN single point (12 atoms, 72 k-points, spin-polarised): 17 s on 4 vCPUs (AMD EPYC).", "r²SCAN single point, 2 runs (12 atoms, 640 k-points, spin-polarised): 25 to 26 s each on 16 vCPUs (AMD EPYC).", "r²SCAN single point with electric field gradients, 2 runs (12 atoms, spin-polarised): 24 s (640 k-points) and 44 s (1,372 k-points) on 16 vCPUs (AMD EPYC).", "Together these used 33 vCPU-minutes."]}}